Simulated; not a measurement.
{"fragment": "CH2CH2OH", "formula": "C2H5O", "covered_by": "O*, 12 in the cell, or 10.7 a nm²", "face": "Mo(110)", "about": "Part of a network of reactions for the thermal atomic layer deposition of Mo on itself. The slab was cut from the crystal at rev-vdW-DF2's lattice (a = 3.149 Å), and is 6.7 Å thick, with its lowest 50% of atoms held. In rev-vdW-DF2's tests of this slab with Cl, CO and an adatom, a finer k-mesh than the energies' moved an energy of adsorption by up to 0.03 eV (1.5%), a wider cell (where the site was the same) by 0.02 eV (0.8%), and more held layers by 0.02 eV (0.9%), where the percentages are of those energies' mean size. ", "method": "Plane-wave PAW DFT in our DFT code. rev-vdW-DF2 made the structures and vibrations, from starts that learned potentials proposed, and r²SCAN+rVV10, optB88-vdW and RPBE are single points on those structures. optB88-vdW is close kin to rev-vdW-DF2, so their agreement shows little. RPBE has no dispersion, so it binds large fragments too weakly, to the slab and to each other. A star marks what is adsorbed. Energies are electronic, with no zero-point energy unless they say so. PET-MAD ran with D3 dispersion. The slab is Mo64, with its lowest 32 atoms held, in a cell of 1.12 nm² by 22.5 Å, with a dipole correction. Its k-mesh is 2×2 shifted for structures and 3×3 for energies, which are extrapolated from a Gaussian smearing of 0.2 eV. Each energy had a search for lower electronic states. rev-vdW-DF2's also tested for a magnet, and the other methods have spin only where it found one. In a bond or a structure the slab's atoms are marked (s) and the layer's (l), and z is from the slab's highest atom under the layer alone. Atoms count as bonded within 1.22 times the sum of their covalent radii plus 0.1 Å, and hollows of different stacking aren't told apart. Wavenumbers are with the slab held still, so by the reduced mass the stretch of a bond to one of its atoms is too low, by up to about half where that atom is much the lighter. The layer is held still too, so the stretch of a heavy atom's bond to one of its light atoms can be several times too low. The layer's copies are spectators, and whatever the equation names is added to them. Every structure has that same count, which stay whole on the slab but are arranged anew, and its energy is taken against the layer alone, as its own search arranged it, which needn't be the lowest way. What is added can squeeze the spectators into the rest of a small cell, which can cost more than on a wide face at this coverage. Only a metal atom that is added, bare or in a complex, may bond to spectators, and not if one of its ligands is their like. Any other bond to one counts as another species, and so as another step. Whether such a layer would form, or last at a process's temperature, isn't tested here.", "the_layer_alone_in_rev-vdW-DF2": {"copies_by_their_bonds": {"O to 3 Mo": 11, "O to 4 Mo": 1}}, "known_errors": ["Against 9 binding energies of H, O and small molecules on Ru, Rh and Ir, derived from measurements, the mean absolute error was 0.33 eV (29% of the mean size) in rev-vdW-DF2, 0.49 (43%) in r²SCAN+rVV10, 0.33 (29%) in optB88-vdW and 0.29 (25%) in RPBE. In rev-vdW-DF2, all of them were too strong. RPBE's error is mostly that of NH₃ and two alkanes, which it binds too weakly or not at all. In rev-vdW-DF2, 7 differences between them of over 0.2 eV (0.61 on average) were 25% off, and 100% had the right sign. So rev-vdW-DF2 missed our pass mark (0.2 eV and 25%, with differences under 50% off and 85% right in sign). Trends between faces are barely tested. No measured case had a halogen, a precursor or a large ligand, or was on Mo or a compound.", "That check is of clean faces. Among spectators only two values were checked, water's binding among O on Ru and CO's barrier to burning among O on Rh (with 0.44 of a layer, against the measured 0.5), and the mean absolute error was 0.18 eV (20% of the mean size) in rev-vdW-DF2, 0.33 (37%) in r²SCAN+rVV10, 0.18 (21%) in optB88-vdW and 0.27 (30%) in RPBE. These are too few for a pass.", "A lower arrangement may exist. A fragment that is no step's reactant has seldom had such a start.", "Of 161 random states and tops on covered faces, a search twice as long from another seed found one lower by over 0.1 eV for 29 (18%), by 1.12 eV at most, and only a higher one for 25. It found one for 1 of the 2 that had none.", "In 14 random cases with no spin in the narrower cells, VASP's r²SCAN+rVV10 gave the saddles' heights over their two ends within 0.008 eV of this program's on average (1.0% of their mean size), and 0.04 eV at worst."], "search": "The learned potential PET-MAD relaxed 72 starts, and then 32 changes to the lowest. One more had DFT's state on the clean face, held while the spectators settled. Some were set aside, as it bonded to a spectator (14 starts); it broke up (3 starts). Another learned potential relaxed the lowest again. DFT relaxed 5 of the proposed structures.", "reaction": "2 CH4(g) + H2O(g) → CH2CH2OH* + 2.5 H2(g)", "its_energy_eV": {"covered": {"rev-vdW-DF2": 1.02, "r²SCAN+rVV10": 0.98, "optB88-vdW": 0.97, "RPBE": 2.54, "range": "1.57 eV, 114% of their mean size (0.05 eV without RPBE)", "signs": "agree"}, "clean": {"rev-vdW-DF2": 0.9, "r²SCAN+rVV10": 0.91, "optB88-vdW": 0.89, "RPBE": 2.19}}, "rise_from_the_clean_face_eV": {"rev-vdW-DF2": 0.12, "r²SCAN+rVV10": 0.07, "optB88-vdW": 0.08, "RPBE": 0.35, "range": "0.28 eV, 181% of their mean size (0.05 eV without RPBE)", "signs": "agree"}, "in_rev-vdW-DF2": {"bonded": "C to 2 Mo; O to 2 Mo", "bonded_on_the_clean_face": "C to 2 Mo; H to 1 Mo; O to 2 Mo", "bonds_to_the_slab_Å": {"C1–Mo(s)": [2.3, 2.54], "O7–Mo(s)": [2.27, 2.33]}, "own_bonds_Å": {"C1–H2": 1.11, "C1–H3": 1.1, "C1–C4": 1.51, "C4–H5": 1.1, "C4–H6": 1.1, "C4–O7": 1.51, "O7–H8": 0.98}, "bader_charge_e": -0.27, "bader_charges_e": {"C1": -0.36, "H2": 0.04, "H3": 0.06, "C4": 0.35, "H5": 0.08, "H6": 0.05, "O7": -1.08, "H8": 0.6}, "work_function_eV": {"the_layer_alone": 6.08, "with_it": 5.07}, "wavenumbers_cm-1": "120 155 255 278 291 343 467 504 603 751 899 977 1089 1167 1209 1251 1343 1378 1435 2903 2962 2980 3032 3478", "to_the_nearest_spectators_Å": ["H8–O(l) 2.20", "H2–O(l) 2.33", "C1–O(l) 2.83"], "structure_Å": "C1 0.00 0.00 1.95; H2 1.08 -0.09 2.19; H3 -0.46 -0.91 2.36; C4 -0.58 1.20 2.67; H5 -1.62 1.03 2.96; H6 0.02 1.52 3.53; O7 -0.61 2.41 1.76; H8 -0.40 3.23 2.27; Mo(s) -1.03 -0.10 -0.11; Mo(s) 1.56 0.12 -0.05; Mo(s) -1.93 2.66 -0.06; Mo(s) 0.75 2.71 -0.11; O(l) 1.10 4.34 1.10; O(l) 2.98 -0.82 1.07; O(l) -2.55 -0.89 1.09"}, "run_times": ["a search for a fragment's layers with the learned potential PET-MAD (89 atoms): 1,288 s on 16 vCPUs (AMD EPYC).", "anneals by molecular dynamics, and relaxations with a learned potential, and not DFT (76 atoms): 125 s on one shared H100.", "relaxations with a learned potential, and not DFT, 2 runs (76 to 84 atoms): 2 s each on one shared H100.", "rev-vdW-DF2 relaxation of a slab in our DFT code, 10 runs (76 to 84 atoms): 33 to 280 s each on 16 vCPUs (AMD EPYC, Intel Xeon).", "rev-vdW-DF2 single point on a slab in our DFT code, with a search for lower electronic states, 5 runs (76 to 84 atoms): 17 to 570 s each on 16 vCPUs (AMD EPYC, Intel Xeon).", "a search for a fragment's poses with the learned potential PET-MAD (72 atoms): 413 s on 16 vCPUs (AMD EPYC).", "a search for a fragment's poses among spectators with the learned potential PET-MAD (84 atoms): 332 s on 16 vCPUs (Intel Xeon).", "a search for spectators' places around a held fragment with the learned potential PET-MAD (84 atoms): 146 s on 16 vCPUs (Intel Xeon).", "r²SCAN+rVV10 single point on a slab in our DFT code, with a search for lower electronic states, 3 runs (76 to 84 atoms): 117 to 416 s each on 16 vCPUs (AMD EPYC, Intel Xeon).", "optB88-vdW single point on a slab in our DFT code, with a search for lower electronic states, 3 runs (76 to 84 atoms): 35 to 166 s each on 16 vCPUs (AMD EPYC, Intel Xeon).", "RPBE single point on a slab in our DFT code, with a search for lower electronic states, 3 runs (76 to 84 atoms): 31 to 98 s each on 16 vCPUs (AMD EPYC, Intel Xeon).", "rev-vdW-DF2 force constants of an adsorbate by finite differences in our DFT code, 2 runs (84 atoms): 374 to 381 s each on 16 vCPUs (AMD EPYC)."]}